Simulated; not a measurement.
{"formula": "KYCdTe3", "space_group": "Cmcm", "property": "orbital make-up of the electronic states", "method": {"name": "r²SCAN+rVV10, with Löwdin's projections of the states", "program": "our DFT code", "known_error": "In our tests on 61 crystals, our DFT code and VASP agreed within 0.05 eV on a centre and 1 point on a share nine times in ten, but another choice of orbitals often changes a share by 10 to 60% of itself, and typically moves a centre by 0.1 eV, or by 0.3 for an early metal's d and 0.7 for a metal's p."}, "notes": ["Our DFT code projects the states on free atoms' orbitals, made orthogonal by Löwdin's method, and our own script averages over energy, so counts and shares are approximate.", "A shell's centre is the mean energy of the middle 80% of its filled states, over all its element's atoms, and its marks are the means around their 10% and 90% points. Its count includes its share of the bonds, so a formally empty shell has one too.", "In our tests against measurement (in arXiv:1505.05245 and arXiv:2007.11150), r²SCAN put the d states of Zn and Cd 1.6 to 3.2 eV too high.", "Energies are from the valence-band top, and states are counted down to −17 eV. A shell may have gaps between its marks, so its centre is a mean and needn't be a level. Weight in a distant band can pull a mark far out, and the centre too.", "The shares of the highest filled and the lowest empty state are means over any states that are degenerate with them. Those within 0.3 eV can differ, since a flatter band nearby can outweigh that state.", "The rest of the states lies in shells that aren't named, such as most elements' outer s, or in no orbital, as between the atoms. Most metals' empty p shells aren't projected on, so their neighbours' counts and shares take in part of that weight.", "The d shell of Y is wide enough to take in part of the neighbours' states, so its weight in the filled states can be too high.", "These states are calculated without spin–orbit coupling, which would split Te 5p.", "The remaining notes are on the crystal's structure and ground state.", "The gap in r²SCAN+rVV10 is typically 20 to 30% too narrow, by our tests.", "With spin–orbit coupling a gap in r²SCAN+rVV10 is usually too narrow, so it needn't be nearer the real one than the gap without."], "structure": {"cell": {"a": 4.459, "b": 15.508, "c": 11.724}, "sites": [["K", "4c", 0, 0.2449, 0.25], ["Y", "4a", 0, 0, 0], ["Cd", "4c", 0, 0.5365, 0.25], ["Te", "4c", 0, 0.9226, 0.25], ["Te", "8f", 0, 0.3658, 0.5508]], "relaxed_in": "r²SCAN+rVV10", "starting_structure": "a calculated one from the Alexandria database"}, "values": {"filled_shells": {"K 3p": {"electrons_per_atom": 6.0, "centre_eV": -14.02, "lower_mark_eV": -14.1, "upper_mark_eV": -14.0}, "Y 4d": {"electrons_per_atom": 1.9, "centre_eV": null, "lower_mark_eV": null, "upper_mark_eV": -1.1}, "Cd 4d": {"electrons_per_atom": 10.0, "centre_eV": -8.58, "lower_mark_eV": -9.1, "upper_mark_eV": -8.4}, "Te 5s": {"electrons_per_atom": 1.8, "centre_eV": -10.5, "lower_mark_eV": -11.1, "upper_mark_eV": -7.9}, "Te 5p": {"electrons_per_atom": 4.9, "centre_eV": -1.86, "lower_mark_eV": -3.6, "upper_mark_eV": -0.7}}, "shares_within_0.3_eV_of_the_valence_band_top_percent": {"Te 5p": 95, "Y 4d": 2, "Cd 4d": 1, "the rest": 2}, "shares_within_0.3_eV_of_the_conduction_band_bottom_percent": {"Y 4d": 73, "Te 5p": 9, "Te 5s": 1, "the rest": 17}, "shares_of_the_highest_filled_state_percent": {"Te 5p": 97, "Cd 4d": 1, "the rest": 1}, "shares_of_the_lowest_empty_state_percent": {"Y 4d": 75, "Te 5p": 6, "Te 5s": 1, "the rest": 18}}, "ground_state": {"method": "r²SCAN+rVV10", "program": "our DFT code", "energy_above_hull_meV_per_atom": 23, "magnetic_order": "none"}, "notes_on_the_results": {"notes": ["Part of Y 4d lies far down, among the s bands, which pull its lower mark down to −8.8 eV, and can pull its centre too, which comes out at −2.56 eV, so neither is given as a value.", "The highest energy at which K 3p holds most of the states is −13.97 eV, and the next band begins 2.55 eV above that."]}, "run_times": {"this_property": ["Our DFT code, r²SCAN+rVV10 single point with density of states (12 atoms, 108 k-points, 845-point k-mesh for the density of states): 69 s on 16 vCPUs (Intel Xeon)."]}}